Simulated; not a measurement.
{"formula": "Rh3Cu7", "space_group": "C2/m", "property": "Bader charges", "method": {"name": "r²SCAN, with Bader's analysis of the density", "program": "our DFT code", "known_error": "In our tests on over 100 crystals, our DFT code's and VASP's mean charges of an element differed by 0.01 e in the median, and by about 0.3 e at most, in perchlorates, where our DFT code's match a calculation with all the electrons."}, "notes": ["Sites are numbered by element in the order of the structure's list, and are given only where an element's atoms differ by 0.05 e or more.", "A Bader charge is not an oxidation state: in a salt it's usually smaller, and in an alloy it also counts how the atoms share the space.", "Our own script averages the atoms' charges, and gives any maximum of the density on a bond between two like atoms of a non-metal or metalloid to those atoms.", "Electrons between the atoms, as in an electride, count as an atom's unless the density has a maximum there."], "structure": {"cell": {"a": 13.194, "b": 3.668, "c": 5.175, "beta": 101.63}, "sites": [["Rh", "2a", 0, 0, 0], ["Rh", "4i", 0.1976, 0, 0.6007], ["Cu", "2c", 0, 0, 0.5], ["Cu", "4i", 0.1996, 0, 0.0977], ["Cu", "4i", 0.3998, 0, 0.1944], ["Cu", "4i", 0.4017, 0, 0.6975]], "relaxed_in": "r²SCAN", "starting_structure": "a calculated one from the Alexandria database"}, "values": {"mean_charges_e": {"Rh": -0.32, "Cu": 0.14}, "charges_of_unlike_sites_e": {"Rh1": -0.37, "Rh2": -0.29}, "mean_basin_volumes_Å3": {"Rh": 15.3, "Cu": 11.0}}, "ground_state": {"method": "r²SCAN", "program": "our DFT code", "energy_above_hull_meV_per_atom": 55, "magnetic_order": "none"}, "run_times": {"this_property": ["Our DFT code, r²SCAN single point with Bader charges (10 atoms, 768 k-points): 35 s on 16 vCPUs (Intel Xeon)."]}}